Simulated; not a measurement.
{"material": "Sn(100) on N-ended Ti₃AlN(001) (antiperovskite structure)", "family": "metal films on ceramics with which they would react", "design": {"metal": "Sn(100)", "substrate": "Ti3AlN(001):N"}, "interface": "Sn(100) on N-ended Ti₃AlN(001) (antiperovskite structure)", "metal_structure": "β-tin", "model": "A clean film on a clean face, at 0 K. It is strained to a common cell with at least six of its atoms to a layer, and never to a smaller one or a multiple of that, even where the two lattices match, so it usually meets the face at many different sites. The work of adhesion is the work to part them, or twice the metal's surface energy if that is less. The contact angle follows from it by the Young–Dupré equation.", "method": "r²SCAN+rVV10 with PAW at 450 eV, in the DFT code. The learned potential PET-MAD searched for the face's reconstruction and the film's placing, and DFT relaxed the lowest that it found, with the ceramic's lower half held and the film's outer layers rigid. There is no dipole correction. Each material's crystal and surface energy, and an insulator's band edges, were calculated once beforehand, and aren't among this design's timed runs.", "check_against_measurements": {"summary": "This method failed its check. On 45 pairs that would react, changes in the work of adhesion were 1.3 J/m² from those of liquid drops, mostly read at second hand, where 0.45 was allowed and predicting none gives 0.94. Under half of the large changes had the right sign. The drops' works were divided by 0.78, for temperature. A real drop lies on the products of its reaction, while this film lies on the unreacted crystal. The angle was not scored, and the height and any barrier are unchecked.", "properties": {}}, "warnings": ["This face's ending names its highest atoms, or an ionic crystal's highest cation, which needn't make up its whole outer plane."], "caution": "Some of these results are doubtful; see the notes after them.", "work_of_adhesion_J_per_m2": 1.19, "work_to_part_J_per_m2": 1.96, "work_to_part_before_sides_relax_J_per_m2": 3.12, "work_to_part_by_PET_MAD_J_per_m2": 1.77, "given_back_as_sides_relax_J_per_m2": {"film": 0.16, "ceramic": 1.0}, "contact_angle_degrees": 0, "metal_surface_energy_J_per_m2": 0.59, "ceramic_surface_energy_mean_of_both_faces_J_per_m2": 2.02, "first_layer_above_highest_ceramic_atom_angstrom": 2.12, "first_layer_to_nearest_ceramic_atom": {"Sn–Ti": {"least_angstrom": 2.81, "mean_angstrom": 2.92, "film_atoms": 14, "film_atoms_near_the_least": 14, "near_means_within_angstrom": 0.35}, "Sn–Al": {"least_angstrom": 4.23, "mean_angstrom": 4.83, "film_atoms": 14, "film_atoms_near_the_least": 8, "near_means_within_angstrom": 0.35}, "Sn–N": {"least_angstrom": 2.8, "mean_angstrom": 3.22, "film_atoms": 14, "film_atoms_near_the_least": 6, "near_means_within_angstrom": 0.35}}, "in_the_top_angstrom_of_a_cell_of_the_bare_face": "1 N and 2 Ti", "area_angstrom2": 134.8, "film_principal_strains": [0.0514, -0.0106], "angle_as_laid_between_film_shortest_in_plane_bond_and_face_shortest_repeat_degrees": 29.1, "k_mesh": [4, 1, 1], "crystals": ["Ti₃AlN is indexed in Pm-3m, with a = 4.105 Å, as DFT relaxed it. It started from the Materials Project's entry mp-10675, which PET-MAD relaxed first."], "structure_relaxed_by_PET_MAD": {"cell_angstrom": [[4.105, 4.105, 0.0], [-16.419, 16.419, 0.0], [0.0, 0.0, 28.519]], "elements": ["Ti", "Ti", "Ti", "Ti", "Ti", "Ti", "Ti", "Ti", "Al", "Al", "Al", "Al", "Al", "Al", "Al", "Al", "Ti", "Ti", "Ti", "Ti", "Ti", "Ti", "Ti", "Ti", "Ti", "Ti", "Ti", "Ti", "Ti", "Ti", "Ti", "Ti", "N", "N", "N", "N", "N", "N", "N", "N", "Ti", "Ti", "Ti", "Ti", "Ti", "Ti", "Ti", "Ti", "Al", "Al", "Al", "Al", "Al", "Al", "Al", "Al", "Ti", "Ti", "Ti", "Ti", "Ti", "Ti", "Ti", "Ti", "Ti", "Ti", "Ti", "Ti", "Ti", "Ti", "Ti", "Ti", "N", "N", "N", "N", "N", "N", "N", "N", "Sn", "Sn", "Sn", "Sn", "Sn", "Sn", "Sn", "Sn", "Sn", "Sn", "Sn", "Sn", "Sn", "Sn", "Sn", "Sn", "Sn", "Sn", "Sn", "Sn", "Sn", "Sn", "Sn", "Sn", "Sn", "Sn", "Sn", "Sn", "Sn", "Sn", "Sn", "Sn", "Sn", "Sn", "Sn", "Sn", "Sn", "Sn", "Sn", "Sn", "Sn", "Sn", "Sn", "Sn", "Sn", "Sn", "Sn", "Sn", "Sn", "Sn", "Sn", "Sn", "Sn", "Sn", "Sn", "Sn"], "positions_angstrom": [[-10.262, 14.367, 5.5], [-14.367, 14.367, 5.5], [-6.157, 10.262, 5.5], [-10.262, 10.262, 5.5], [-2.052, 6.157, 5.5], [-6.157, 6.157, 5.5], [2.052, 2.053, 5.5], [-2.052, 2.053, 5.5], [-12.314, 12.315, 5.521], [-12.314, 16.419, 5.521], [-8.209, 8.21, 5.521], [-8.209, 12.315, 5.521], [-4.104, 4.105, 5.521], [-4.104, 8.21, 5.521], [0.0, 0.001, 5.521], [0.0, 4.105, 5.521], [-10.262, 12.314, 7.528], [-10.262, 16.419, 7.528], [-6.157, 8.209, 7.528], [-6.157, 12.314, 7.528], [-2.052, 4.105, 7.528], [-2.052, 8.209, 7.528], [-14.366, 16.419, 7.528], [2.052, 4.105, 7.528], [-12.314, 14.366, 7.528], [-12.314, 18.471, 7.528], [-8.209, 10.262, 7.528], [-8.209, 14.366, 7.528], [-4.105, 6.157, 7.528], [-4.105, 10.262, 7.528], [0.0, 2.052, 7.528], [0.0, 6.157, 7.528], [-10.262, 14.366, 7.528], [-14.366, 14.366, 7.528], [-6.157, 10.262, 7.528], [-10.262, 10.262, 7.528], [-2.052, 6.157, 7.528], [-6.157, 6.157, 7.528], [2.052, 2.052, 7.528], [-2.052, 2.052, 7.528], [-10.328, 14.438, 9.586], [-14.33, 14.336, 9.598], [-6.188, 10.301, 9.596], [-10.192, 10.196, 9.587], [-2.009, 6.12, 9.583], [-6.156, 6.163, 9.567], [2.058, 2.052, 9.568], [-2.09, 2.097, 9.581], [-12.311, 12.318, 9.656], [-12.323, 16.437, 9.678], [-8.195, 8.204, 9.677], [-8.21, 12.322, 9.656], [-4.102, 4.112, 9.664], [-4.101, 8.214, 9.646], [-0.0, 0.008, 9.646], [0.002, 4.111, 9.662], [-10.267, 12.327, 11.728], [-10.279, 16.437, 11.999], [-6.143, 8.195, 11.849], [-6.128, 12.32, 12.001], [-2.05, 4.117, 11.949], [-2.043, 8.228, 11.826], [-14.38, 16.458, 11.849], [2.045, 4.111, 11.825], [-12.322, 14.4, 12.001], [-12.343, 18.488, 11.852], [-8.205, 10.246, 11.999], [-8.212, 14.366, 11.73], [-4.112, 6.154, 11.831], [-4.079, 10.254, 11.85], [0.004, 2.066, 11.828], [-0.002, 6.161, 11.95], [-10.278, 14.397, 11.626], [-14.379, 14.393, 11.622], [-6.144, 10.263, 11.621], [-10.247, 10.26, 11.626], [-2.055, 6.174, 11.607], [-6.148, 6.162, 11.612], [-14.377, 18.494, 11.612], [-2.05, 2.064, 11.605], [-3.684, 11.901, 14.158], [-5.851, 14.069, 14.589], [-8.046, 16.263, 14.019], [-10.228, 18.439, 14.394], [-12.37, 20.588, 13.962], [-14.571, 22.788, 14.342], [-16.76, 24.968, 14.082], [-6.197, 10.309, 14.391], [-8.376, 12.485, 14.021], [-10.565, 14.683, 14.585], [-12.741, 16.849, 14.162], [-16.086, 20.199, 14.078], [-18.272, 22.375, 14.348], [-20.468, 24.583, 13.962], [-4.176, 8.295, 16.934], [-6.606, 10.724, 17.256], [-8.834, 12.955, 17.065], [-11.43, 15.546, 17.292], [-13.658, 17.778, 17.094], [-16.002, 20.119, 17.106], [-18.393, 22.51, 17.241], [-2.76, 10.984, 17.092], [-4.984, 13.207, 17.294], [-7.584, 15.814, 17.065], [-9.81, 18.032, 17.257], [-12.247, 20.473, 16.935], [-14.454, 22.677, 17.234], [-16.837, 25.06, 17.107], [-3.366, 11.591, 20.086], [-5.711, 13.937, 20.086], [-8.056, 16.282, 20.086], [-10.402, 18.628, 20.086], [-12.748, 20.974, 20.086], [-15.093, 23.319, 20.086], [-17.439, 25.665, 20.086], [-6.004, 10.125, 20.086], [-8.35, 12.471, 20.086], [-10.695, 14.816, 20.086], [-13.041, 17.162, 20.086], [-15.386, 19.508, 20.086], [-17.732, 21.853, 20.086], [-20.078, 24.199, 20.086], [-4.245, 8.366, 23.019], [-6.591, 10.712, 23.019], [-8.936, 13.057, 23.019], [-11.282, 15.403, 23.019], [-13.627, 17.748, 23.019], [-15.973, 20.094, 23.019], [-18.318, 22.44, 23.019], [-2.779, 11.005, 23.019], [-5.125, 13.351, 23.019], [-7.47, 15.696, 23.019], [-9.816, 18.042, 23.019], [-12.161, 20.387, 23.019], [-14.507, 22.733, 23.019], [-16.852, 25.078, 23.019]]}, "structure_relaxed_by_DFT": {"cell_angstrom": [[4.105, 4.105, 0.0], [-16.419, 16.419, 0.0], [0.0, 0.0, 28.519]], "elements": ["Ti", "Ti", "Ti", "Ti", "Ti", "Ti", "Ti", "Ti", "Al", "Al", "Al", "Al", "Al", "Al", "Al", "Al", "Ti", "Ti", "Ti", "Ti", "Ti", "Ti", "Ti", "Ti", "Ti", "Ti", "Ti", "Ti", "Ti", "Ti", "Ti", "Ti", "N", "N", "N", "N", "N", "N", "N", "N", "Ti", "Ti", "Ti", "Ti", "Ti", "Ti", "Ti", "Ti", "Al", "Al", "Al", "Al", "Al", "Al", "Al", "Al", "Ti", "Ti", "Ti", "Ti", "Ti", "Ti", "Ti", "Ti", "Ti", "Ti", "Ti", "Ti", "Ti", "Ti", "Ti", "Ti", "N", "N", "N", "N", "N", "N", "N", "N", "Sn", "Sn", "Sn", "Sn", "Sn", "Sn", "Sn", "Sn", "Sn", "Sn", "Sn", "Sn", "Sn", "Sn", "Sn", "Sn", "Sn", "Sn", "Sn", "Sn", "Sn", "Sn", "Sn", "Sn", "Sn", "Sn", "Sn", "Sn", "Sn", "Sn", "Sn", "Sn", "Sn", "Sn", "Sn", "Sn", "Sn", "Sn", "Sn", "Sn", "Sn", "Sn", "Sn", "Sn", "Sn", "Sn", "Sn", "Sn", "Sn", "Sn", "Sn", "Sn", "Sn", "Sn", "Sn", "Sn"], "positions_angstrom": [[-10.262, 14.367, 5.5], [-14.367, 14.367, 5.5], [-6.157, 10.262, 5.5], [-10.262, 10.262, 5.5], [-2.052, 6.157, 5.5], [-6.157, 6.157, 5.5], [2.052, 2.053, 5.5], [-2.052, 2.053, 5.5], [-12.314, 12.315, 5.521], [-12.314, 16.419, 5.521], [-8.209, 8.21, 5.521], [-8.209, 12.315, 5.521], [-4.104, 4.105, 5.521], [-4.104, 8.21, 5.521], [0.0, 0.001, 5.521], [0.0, 4.105, 5.521], [-10.262, 12.314, 7.528], [-10.262, 16.419, 7.528], [-6.157, 8.209, 7.528], [-6.157, 12.314, 7.528], [-2.052, 4.105, 7.528], [-2.052, 8.209, 7.528], [-14.366, 16.419, 7.528], [2.052, 4.105, 7.528], [-12.314, 14.366, 7.528], [-12.314, 18.471, 7.528], [-8.209, 10.262, 7.528], [-8.209, 14.366, 7.528], [-4.105, 6.157, 7.528], [-4.105, 10.262, 7.528], [0.0, 2.052, 7.528], [0.0, 6.157, 7.528], [-10.262, 14.366, 7.528], [-14.366, 14.366, 7.528], [-6.157, 10.262, 7.528], [-10.262, 10.262, 7.528], [-2.052, 6.157, 7.528], [-6.157, 6.157, 7.528], [2.052, 2.052, 7.528], [-2.052, 2.052, 7.528], [-10.325, 14.429, 9.574], [-14.33, 14.333, 9.581], [-6.191, 10.299, 9.581], [-10.2, 10.199, 9.574], [-2.013, 6.119, 9.569], [-6.154, 6.154, 9.552], [2.049, 2.056, 9.552], [-2.09, 2.092, 9.569], [-12.317, 12.316, 9.611], [-12.32, 16.426, 9.614], [-8.203, 8.204, 9.614], [-8.208, 12.312, 9.611], [-4.1, 4.101, 9.605], [-4.102, 8.207, 9.601], [-0.002, 0.003, 9.601], [-0.005, 4.11, 9.605], [-10.277, 12.318, 11.704], [-10.277, 16.43, 12.019], [-6.153, 8.178, 11.78], [-6.101, 12.312, 12.025], [-2.056, 4.107, 12.01], [-2.03, 8.215, 11.778], [-14.391, 16.456, 11.78], [2.045, 4.102, 11.776], [-12.316, 14.427, 12.026], [-12.347, 18.473, 11.781], [-8.2, 10.246, 12.019], [-8.207, 14.352, 11.704], [-4.108, 6.149, 11.776], [-4.069, 10.242, 11.78], [0.004, 2.078, 11.778], [0.002, 6.156, 12.009], [-10.268, 14.38, 11.581], [-14.386, 14.393, 11.559], [-6.132, 10.243, 11.559], [-10.25, 10.257, 11.58], [-2.056, 6.163, 11.54], [-6.142, 6.145, 11.57], [-14.38, 18.488, 11.57], [-2.047, 2.05, 11.539], [-3.626, 11.838, 14.072], [-5.764, 13.986, 14.491], [-8.013, 16.232, 13.938], [-10.195, 18.407, 14.36], [-12.364, 20.576, 13.835], [-14.62, 22.84, 14.329], [-16.78, 25.001, 14.007], [-6.223, 10.332, 14.362], [-8.4, 12.512, 13.938], [-10.645, 14.764, 14.491], [-12.796, 16.9, 14.075], [-16.047, 20.165, 14.007], [-18.208, 22.324, 14.33], [-20.473, 24.581, 13.835], [-4.223, 8.336, 16.832], [-6.728, 10.847, 17.192], [-8.915, 13.033, 16.931], [-11.435, 15.554, 17.202], [-13.664, 17.776, 16.929], [-15.977, 20.094, 16.979], [-18.458, 22.574, 17.175], [-2.751, 10.968, 16.931], [-4.974, 13.197, 17.202], [-7.495, 15.719, 16.931], [-9.684, 17.907, 17.191], [-12.194, 20.41, 16.832], [-14.375, 22.596, 17.175], [-16.853, 25.073, 16.979], [-3.368, 11.591, 19.955], [-5.713, 13.936, 19.955], [-8.059, 16.282, 19.955], [-10.404, 18.628, 19.955], [-12.75, 20.973, 19.955], [-15.096, 23.319, 19.955], [-17.441, 25.664, 19.955], [-6.006, 10.125, 19.955], [-8.352, 12.471, 19.955], [-10.698, 14.816, 19.955], [-13.043, 17.162, 19.955], [-15.389, 19.507, 19.955], [-17.734, 21.853, 19.955], [-20.08, 24.198, 19.955], [-4.247, 8.366, 22.889], [-6.593, 10.711, 22.889], [-8.938, 13.057, 22.889], [-11.284, 15.402, 22.889], [-13.63, 17.748, 22.889], [-15.975, 20.094, 22.889], [-18.321, 22.439, 22.889], [-2.781, 11.005, 22.889], [-5.127, 13.35, 22.889], [-7.472, 15.696, 22.889], [-9.818, 18.041, 22.889], [-12.164, 20.387, 22.889], [-14.509, 22.732, 22.889], [-16.855, 25.078, 22.889]]}, "work_of_adhesion_is_capped": "The calculated work to part is larger than the metal's own work of cohesion, so the work of adhesion is the latter. The work to part is the interface's, and a margin of under about 0.1 J/m² doesn't settle which would break first.", "notes_on_the_results": {"warnings": ["The first layer's atoms have moved sideways against one another by 0.5 Å in rms, so that layer has turned or rearranged under the rest of the film, and the results are for that structure. In PET-MAD this placing takes 1.77 J/m² to part, against a median of 1.77 for all 16.", "The ceramic's top, from which the height is taken, is at its highest Ti, and 0.25 Å above the bare face's. Of the atoms in its outer 1 Å, 16 of 16 Ti have risen by 0.24 to 0.57 Å and 8 of 8 N have sunk by 0.20 to 0.24 Å.", "By PET-MAD's energies of known phases, these two would react, by 0.10 eV an atom. This is their contact before any new phase has grown."]}, "run_times": ["search of a film's placings with PET-MAD (136 atoms): 134 s on 16 vCPUs (AMD EPYC).", "r²SCAN+rVV10 relaxation of a slab, 5 runs (56 to 136 atoms): 79 to 950 s each on 16 vCPUs (AMD EPYC, Intel Xeon)."]}